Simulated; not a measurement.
{"formula": "TiVB3", "space_group": "Cmcm", "property": "relaxed structure and formation energy", "method": {"name": "r²SCAN", "program": "dft", "known_error": "On alloys and other crystals with few anions or none in our tests, it missed measured formation enthalpies by 0.05 eV per atom and volumes by 1.5% on average. Its competing phases and elements may have used any of our builds. Put on one zero, their energies agreed within 0.13 meV per atom in nine of ten, but about one magnetic run in fifty ended in another state."}, "notes": ["A learned potential took the relaxation's first steps, and DFT finished it. No distortion of lower symmetry was looked for, except any that an order of spins or orbitals brings, so the crystal may be unstable against one.", "The hull is built from a list of measured and predicted phases of these elements, in the same method. Most of those were relaxed by a learned potential and then loosely by DFT, which in a few left the potential's cell as it was.", "In our tests the cohesive energies of 22 transition metals missed by 0.4 eV per atom on average, and a compound carries its elements' errors in proportion.", "The states at the Fermi level are averaged over about 0.1 eV.", "A label such as B1 counts that element's sites, in the structure's order.", "The formation energy is relative to ω-Ti (lower in r²SCAN than its usual form), bcc V and α-rhombohedral B.", "Our list of phases has no other structure of this formula, so none was compared."], "values": {"formation_energy_eV_per_atom": -1.015, "energy_above_hull_meV_per_atom": 21, "cohesive_energy_eV_per_atom": 6.6, "band_gap_eV": 0.0, "states_at_fermi_level_per_eV_per_atom": 0.15, "unenhanced_sommerfeld_coefficient_mJ_per_K2_per_mol_of_atoms": 0.36, "density_g_per_cm3": 5.02, "volume_Å3_per_atom": 8.69, "magnetic_order": "none", "dimensions_of_bonding": 3, "is_polar": false, "nearest_neighbours_Å": {"B–B": 1.74, "V–B": 2.25, "Ti–B": 2.34}, "neighbours": {"Ti": "12 B (8 at 2.34, 2 at 2.36 and 2 at 2.40 Å), 2 V at 2.90 Å and 6 Ti (2 at 3.00, 2 at 3.04 and 2 at 3.13 Å)", "V": "7 B (2 at 2.25, 4 at 2.27 and 1 at 2.30 Å), 8 V (4 at 2.71, 2 at 3.00 and 2 at 3.13 Å) and 2 Ti at 2.90 Å", "B1": "3 B (1 at 1.75 and 2 at 1.77 Å), 2 V at 2.25 Å and 4 Ti at 2.34 Å", "B2": "3 B (2 at 1.74 and 1 at 1.75 Å) and 6 Ti (4 at 2.34 and 2 at 2.36 Å)", "B3": "2 B at 1.77 Å (116° apart), 5 V (4 at 2.27 and 1 at 2.30 Å) and 2 Ti at 2.40 Å"}, "lowest_mixture_of_other_formulas": [{"formula": "TiB2", "space_group": "P6/mmm", "share_of_atoms": 0.6, "formation_energy_eV_per_atom": -1.115, "structure_is_from": "the Materials Project"}, {"formula": "VB", "space_group": "Cmcm", "share_of_atoms": 0.4, "formation_energy_eV_per_atom": -0.917, "structure_is_from": "the Materials Project"}], "energy_above_that_mixture_meV_per_atom": 21}, "structure": {"cell": {"a": 3.13, "b": 18.498, "c": 3.001}, "sites": [["Ti", "4c", 0, 0.0714, 0.25], ["V", "4c", 0, 0.7941, 0.25], ["B", "4c", 0, 0.3812, 0.25], ["B", "4c", 0, 0.4761, 0.25], ["B", "4c", 0, 0.6696, 0.25]], "relaxed_in": "r²SCAN", "before_relaxation": {"source": "a calculated one from the Alexandria database", "space_group": "Cmcm", "cell": {"a": 3.142, "b": 18.562, "c": 3.008}, "sites": [["Ti", "4c", 0, 0.0713, 0.25], ["V", "4c", 0, 0.7943, 0.25], ["B", "4c", 0, 0.3813, 0.25], ["B", "4c", 0, 0.4761, 0.25], ["B", "4c", 0, 0.6694, 0.25]]}}, "notes_on_the_results": {"notes": ["The relaxed crystal is itself among the listed phases, one from Alexandria.", "No lower state came from starting with parallel spins.", "Its electrons could fill whole bands, but these overlap the next by at least 0.75 eV."]}, "run_times": {"relaxation_and_ground_state": ["The learned potential PET-OMat, first guess at the structure, which DFT may not use (10 atoms): 10 s on 4 vCPUs (AMD EPYC).", "r²SCAN single point, 5 runs (10 atoms): from 5 s (96 k-points, spin-polarised) to 19 s (1,040 k-points) on 4 vCPUs, summing to 50 s.", "r²SCAN relaxation (10 atoms, 440 k-points, 6 steps): 27 s on 4 vCPUs (Intel Xeon Platinum 8375C).", "r²SCAN single point with band energies, 4 runs (10 atoms, 640 k-points): from 8 s (bands at 26 k-points) to 24 s (bands at 1,393 k-points) on 4 vCPUs, summing to 63 s.", "Together these used 10 vCPU-minutes."]}}